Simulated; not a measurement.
{"title": "Electromigration barriers: the Si adatom on NiSi2(331)", "crystal": {"formula": "NiSi2", "structure": "fluorite", "space group": "Fm-3m (225)", "note": "Which defect holds an excess of Si is unsure. ", "r²SCAN conventional cell's edges in Å, and its angles": [5.386, 5.386, 5.386, 90.0, 90.0, 90.0]}, "face": "An ideal cut, bare and relaxed, with no search for a reconstruction or segregation. It has Ni and Si outermost. Of this plane's 3 ideal cuts it's the lowest in r²SCAN, at the exact composition. Those cuts are all between whole layers. A face with only part of its top layer wasn't among them, and can be lower.", "method": "Plane-wave PAW DFT, in a periodic slab of 69 atoms, 8.8 Å thick, with its lowest layers held, about 15 Å of vacuum and a dipole correction, at the perfect crystal's lattice at 0 K, with no spin–orbit coupling or zero-point energy. The learned potential PET-MAD proposed the starting structures, and gives none of the values. Structures and vibrations are r²SCAN's, without spin, with 0.25 eV of Gaussian smearing and k-points about 0.21 Å⁻¹ apart. Energies are single points on an interpolated mesh that is twice as fine, extrapolated from 0.15 eV of smearing to none, each with a search for lower electronic and magnetic states at 0.31 Å⁻¹. PBEsol and RPBE take those structures, scaled to their own volumes of the crystal. The smooth cutoff's middle is 480 eV in r²SCAN and 360 eV in the others. The vibrations of form 2, the saddle of hop 2 and the saddle of hop 5 were run separately, in 14 minutes on an H100, and aren't among its listed runs.", "lab_check": "This method missed its lab check. The main method differed from 11 measured barriers of a metal's own adatom, on faces of Al, Cu, Ir, Rh and W, by 22% on average (9 too high), and gave no value for 1 more. Our limit for passing is 20%. Vacancies, formation energies and compounds' faces are unchecked.", "our_tests": "In r²SCAN, on pure metals, larger slabs moved 47 defects' easiest barriers on average by 5% of their mean size (0.29 eV at most, and 8 by over 10%), their formation energies by 10% (0.22 eV, and 22), and 39 activation energies by 4% (0.28 eV, and 7). Denser k-points moved barriers and activation energies by under 1% on average, and δD's prefactor by up to twofold. Compounds' faces weren't tested so. A search can miss a lower form or route. ", "about": "As this defect travels it carries 1 Si atom with it. A migration barrier is the highest saddle of the lowest route found on which the defect advances without end, over the lowest form that has the same atoms, which needn't lie on that route. How much it carries depends on its number too, so the activation energy adds its formation energy, with atoms taken from or given to the bulk. That is an effective energy at 300 °C, with the chemical potentials that the bulk's single defects set at the exact composition. δD is its number per area in equilibrium, with its vibrations' entropy, times its diffusion coefficient and an atom's volume, on a terrace with no steps or thermal expansion. Neither δD nor the activation energy is given where it forms for under 0.15 eV in this slab, since a face with so cheap a defect wouldn't stay as it was cut. Rates are from classical harmonic transition-state theory, with the forms in equilibrium with each other, and are poor for barriers under about 0.15 eV. All methods use r²SCAN's vibrations of all the free atoms, in which any mode under 0.8 THz counts as that, but for a saddle's unstable one. Diffusion is that of a walk on the listed hops. A hop with no prefactor of its own takes that of r²SCAN's limiting one, and a form with no vibrations of its own takes the entropy of r²SCAN's lowest. The walk's count of parallel paths can be threefold off. The temperatures stand for a working chip, an accelerated test and the hottest step in making its wiring, at zero pressure. The current's force isn't calculated here. Lengths are in Å, volumes in Å³, charges in e and moments in μB. Bader charges are rough, and are left out where the program found their basins unstable.", "search": {"about": "The potential tried the extra atom's hops, alone and in exchange with a neighbour. The defect could have at most two further misplaced atoms or empty sites, within about 5 Å, and no deeper than 1.6 Å. That width left out its displaced neighbours. A second search, from another seed, went on from the first. It sought no saddle over 7 eV. r²SCAN screened the likely hops by single points, and refined the lowest routes by climbing-image elastic bands.", "on the potential": {"forms": 15, "elastic bands": 196}, "in r²SCAN": {"single points": 22, "relaxations": 7, "elastic bands": 7}}, "effective formation energy of its lowest form, eV": {"r²SCAN": -0.04, "RPBE": 0.07}, "supercell": [[5.7128, -8.3005, 0.0], [5.7128, 8.3005, 0.0], [0.0, 0.0, 24.0]], "top layers of the clean face, in r²SCAN": {"Si": {"mean Bader charge": 0.29}, "Ni": {"mean Bader charge": -0.81}}, "forms, with energies over each method's lowest": [{"form": 1, "energy, eV": {"r²SCAN": 0.0, "PBEsol": 0.0, "RPBE": 0.0}, "in r²SCAN": {"parts": [{"part": "Si adatom", "height over the top": 1.52, "straight beneath": "Si, 5.7 down", "neighbours": {"Si": "1 at 2.32, 1 at 2.33", "Ni": "2 at 2.59"}, "Bader charge": 0.36}], "structure": {"elements, in order": "Si18Ni12Si28Ni12", "positions": [[9.5214, -2.1843, 6.8089], [1.9043, 0.4369, 7.4267], [7.6171, -5.2424, 8.0446], [7.6171, -2.6212, 8.6624], [0.0, 0.0, 9.2802], [3.8085, 2.6212, 9.8981], [1.9043, -2.1843, 6.8089], [5.7128, 0.4369, 7.4267], [5.7128, 3.0581, 8.0446], [5.7128, 5.6793, 8.6624], [3.8085, 0.0, 9.2802], [7.6171, 2.6212, 9.8981], [5.7128, -2.1843, 6.8089], [9.5214, 0.4369, 7.4267], [3.8085, -5.2424, 8.0446], [3.8085, -2.6212, 8.6624], [7.6171, 0.0, 9.2802], [5.7128, -5.6793, 9.8981], [7.6171, -3.4949, 6.5], [3.8085, 1.7475, 7.7357], [9.5214, -1.3106, 8.9713], [7.6171, -4.3687, 10.207], [5.7128, 4.8056, 6.5], [7.6171, 1.7475, 7.7357], [1.9043, -1.3106, 8.9713], [5.7128, 3.9318, 10.207], [3.8085, -3.4949, 6.5], [5.7128, -6.553, 7.7357], [5.7128, -1.3106, 8.9713], [3.8085, -4.3687, 10.207], [3.8083, 5.2349, 10.4903], [9.5203, -0.421, 11.117], [1.9045, 2.2287, 11.8004], [7.6171, -3.4894, 12.3928], [7.6173, -0.9051, 12.9616], [3.7997, 1.7543, 13.664], [3.8203, 4.4751, 14.2972], [9.5411, -1.4077, 14.8275], [7.6171, 5.2383, 10.499], [1.9045, -0.4268, 11.1298], [5.7081, 2.2131, 11.7941], [5.7039, 4.7948, 12.402], [5.7079, 7.4167, 12.9866], [7.6177, 1.7523, 13.6722], [7.6172, 4.3803, 14.2825], [1.9051, -1.5471, 14.8355], [5.7053, 1.1832, 15.3581], [5.7131, -3.0656, 10.4903], [5.7143, -0.4209, 11.1171], [9.5266, 2.2133, 11.7941], [3.8175, -3.5055, 12.402], [3.8137, -0.884, 12.9867], [5.722, -6.5465, 13.6639], [5.7016, -3.8252, 14.2972], [5.6945, -1.408, 14.828], [9.5307, 1.183, 15.3579], [1.9066, -0.3802, 16.8572], [1.9049, 1.401, 15.3723], [3.8095, 0.8971, 11.4434], [9.525, -2.1761, 12.5696], [7.6172, -5.1587, 13.9452], [5.7629, 8.2215, 15.0755], [7.6174, 0.9024, 11.45], [1.9043, -2.1879, 12.6084], [5.7012, 3.0802, 13.9359], [3.7606, -0.0788, 15.0755], [5.7122, -7.4033, 11.4433], [5.7094, -2.176, 12.5696], [3.8207, -5.2199, 13.9358], [7.6177, -0.0854, 15.0174]]}}}, {"form": 2, "energy, eV": {"PBEsol": 0.14, "RPBE": 0.21}, "in r²SCAN": {"parts": [{"part": "Si adatom", "height over the top": 0.7, "straight beneath": "Ni, 5.8 down", "neighbours": {"Ni": "1 at 2.38", "Si": "1 at 2.50, 2 at 2.53"}}], "its vibrations' entropy over form 1's, in k": 1.1, "its share of these defects at 300 °C": 0.03}}, {"form": 3, "energy, eV": {"r²SCAN": 0.47, "PBEsol": 0.35, "RPBE": 0.43}, "in r²SCAN": {"parts": [{"part": "Si adatom", "height over the top": 1.1, "straight beneath": "no atom", "neighbours": {"Ni": "1 at 2.30", "Si": "2 at 2.49"}}]}}, {"form": 4, "energy, eV": {"r²SCAN": 0.54, "PBEsol": 0.51, "RPBE": 0.52}, "in r²SCAN": {"parts": [{"part": "Si adatom", "height over the top": 1.67, "straight beneath": "Ni, 5.6 down", "neighbours": {"Ni": "1 at 2.31", "Si": "2 at 2.44"}}]}}, {"form": 5, "energy, eV": {"r²SCAN": 0.64, "PBEsol": 0.46, "RPBE": 0.55}, "in r²SCAN": {"parts": [{"part": "Si adatom", "height over the top": 0.8, "straight beneath": "Si, 6.2 down", "neighbours": {"Si": "1 at 2.30, 1 at 2.58, 1 at 2.68, 1 at 2.82", "Ni": "1 at 2.62, 1 at 2.68"}}]}}, {"form": 6, "energy, eV": {"r²SCAN": 0.79, "PBEsol": 0.77, "RPBE": 0.66}, "in r²SCAN": {"parts": [{"part": "Si adatom", "height over the top": 1.06, "straight beneath": "Si, 5.9 down", "neighbours": {"Si": "1 at 2.31, 1 at 2.35"}}]}}], "hops, with energies likewise": [{"hop": 1, "from form": 2, "to form": 3, "moves": ["Si goes 2.64 Å"], "saddle, eV": {"r²SCAN": 0.69, "PBEsol": 0.47, "RPBE": 0.59}}, {"hop": 2, "from form": 4, "to form": 5, "moves": ["Si goes 1.69 Å"], "saddle, eV": {"r²SCAN": 0.72, "PBEsol": 0.57, "RPBE": 0.64}, "r²SCAN Vineyard prefactor from form 1, THz": 24.0, "note": "To within 0.15 Å, its saddle is also that of this hop in another orientation, and they share its rate in the diffusion."}, {"hop": 3, "from form": 3, "to form": 1, "moves": ["Si goes 2.45 Å"], "saddle, eV": {"r²SCAN": 0.73, "PBEsol": 0.66, "RPBE": 0.7}, "r²SCAN Vineyard prefactor from form 1, THz": 3.5}, {"hop": 4, "from form": 1, "to form": 4, "moves": ["Si goes 2.32 Å"], "saddle, eV": {"r²SCAN": 0.76, "PBEsol": 0.72, "RPBE": 0.72}, "r²SCAN Vineyard prefactor from form 1, THz": 5.9}, {"hop": 5, "from form": 3, "to form": 6, "moves": ["Si goes 2.16 Å"], "saddle, eV": {"r²SCAN": 0.81, "PBEsol": 0.74, "RPBE": 0.67}, "r²SCAN Vineyard prefactor from form 1, THz": 4.4}, {"hop": 6, "from form": 5, "to form": 2, "moves": ["Si goes 2.15 Å"], "saddle, eV": {"r²SCAN": 0.86, "PBEsol": 0.71, "RPBE": 0.76}, "r²SCAN Vineyard prefactor from form 1, THz": 15.0}], "directions": {"along [-110]": {"the hops in one period of r²SCAN's route, each in some orientation and sense": [3, 3], "limiting hop": {"r²SCAN": 3, "PBEsol": 3, "RPBE": 5}, "migration barrier, eV": {"r²SCAN": 0.73, "PBEsol": 0.66, "RPBE": 0.67, "spread": "0.07 eV, or 10% of their mean size"}, "activation energy, with its formation, eV": {"PBEsol": 0.89}, "rates": {"r²SCAN unstable mode, i THz": 3.7, "r²SCAN Vineyard prefactor from form 1, in the fixed cell, THz": 3.5, "prefactor in a method with another limiting hop or lowest form, from r²SCAN's vibrations of those, as used, THz": {"RPBE": 4.4}, "log10 of the passages over one such saddle each way, per second, over the number of defects in the lowest form": {"100 °C": {"r²SCAN": 2.6, "PBEsol": 3.6, "RPBE": 3.6, "spread": 1.0}, "300 °C": {"r²SCAN": 6.1, "PBEsol": 6.7, "RPBE": 6.8, "spread": 0.7}, "400 °C": {"r²SCAN": 7.0, "PBEsol": 7.6, "RPBE": 7.7, "spread": 0.7}}}, "log10 of the defect's own diffusion coefficient at 300 °C, in cm²/s": {"r²SCAN": -8.6, "PBEsol": -8.0, "RPBE": -8.0}, "log10 of δD, in cm³/s": {"100 °C": {"PBEsol": -22.3, "spread": 0.0}, "300 °C": {"PBEsol": -17.9, "spread": 0.0}, "400 °C": {"PBEsol": -16.7, "spread": 0.0}}, "limiting saddle, in r²SCAN": {"moving atoms": [{"element": "Si", "neighbours": {"Ni": "1 at 2.21", "Si": "1 at 2.37, 1 at 3.08, 1 at 3.16"}, "Bader charge": 0.41}], "structure": {"elements, in order": "Si18Ni12Si28Ni12", "positions": [[9.5214, -2.1843, 6.8089], [1.9043, 0.4369, 7.4267], [7.6171, -5.2424, 8.0446], [7.6171, -2.6212, 8.6624], [0.0, 0.0, 9.2802], [3.8085, 2.6212, 9.8981], [1.9043, -2.1843, 6.8089], [5.7128, 0.4369, 7.4267], [5.7128, 3.0581, 8.0446], [5.7128, 5.6793, 8.6624], [3.8085, 0.0, 9.2802], [7.6171, 2.6212, 9.8981], [5.7128, -2.1843, 6.8089], [9.5214, 0.4369, 7.4267], [3.8085, -5.2424, 8.0446], [3.8085, -2.6212, 8.6624], [7.6171, 0.0, 9.2802], [5.7128, -5.6793, 9.8981], [7.6171, -3.4949, 6.5], [3.8085, 1.7475, 7.7357], [9.5214, -1.3106, 8.9713], [7.6171, -4.3687, 10.207], [5.7128, 4.8056, 6.5], [7.6171, 1.7475, 7.7357], [1.9043, -1.3106, 8.9713], [5.7128, 3.9318, 10.207], [3.8085, -3.4949, 6.5], [5.7128, -6.553, 7.7357], [5.7128, -1.3106, 8.9713], [3.8085, -4.3687, 10.207], [3.8109, 5.2378, 10.5033], [9.5205, -0.4303, 11.1293], [1.9069, 2.2179, 11.7945], [7.6286, -3.4994, 12.4028], [7.6348, -0.8694, 12.9459], [3.8145, 1.7699, 13.66], [3.8225, 4.4518, 14.3132], [9.5525, -1.4304, 14.9036], [1.9018, 1.1953, 15.3336], [7.6165, 5.2311, 10.4832], [1.8993, -0.4267, 11.1134], [5.7136, 2.2217, 11.8066], [5.7132, 4.7887, 12.4142], [5.7203, 7.3987, 12.9623], [7.6191, 1.7625, 13.6481], [7.6212, 4.4687, 14.2925], [1.9085, -1.4105, 14.8158], [5.7127, 1.1755, 15.3879], [5.7156, -3.0599, 10.5075], [5.7145, -0.4306, 11.1316], [9.5175, 2.2154, 11.7912], [3.804, -3.5007, 12.3937], [3.781, -0.8948, 12.9534], [5.7219, -6.5447, 13.6493], [5.7125, -3.9037, 14.242], [5.6272, -1.4508, 14.8766], [9.5562, 1.2085, 15.3391], [1.3073, 7.0638, 16.7841], [3.8068, 0.8975, 11.4444], [9.5238, -2.186, 12.6082], [7.6258, -5.2053, 13.9345], [5.7206, 8.2201, 15.0202], [7.6149, 0.9033, 11.423], [1.9003, -2.1909, 12.5621], [5.7221, 3.0901, 13.9679], [3.8106, -0.0669, 15.0118], [5.7136, -7.4027, 11.4414], [5.7204, -2.1801, 12.6287], [3.8093, -5.2046, 13.9307], [7.6644, -0.0595, 15.0283]]}}}, "across [-110]": {"the hops in one period of r²SCAN's route, each in some orientation and sense": [6, 1, 3, 4, 2], "limiting hop": {"r²SCAN": 6, "PBEsol": 4, "RPBE": 6}, "migration barrier, eV": {"r²SCAN": 0.86, "PBEsol": 0.72, "RPBE": 0.76, "spread": "0.14 eV, or 17% of their mean size"}, "activation energy, with its formation, eV": {"PBEsol": 0.95}, "rates": {"r²SCAN unstable mode, i THz": 3.2, "r²SCAN Vineyard prefactor from form 1, in the fixed cell, THz": 15.0, "prefactor in a method with another limiting hop or lowest form, from r²SCAN's vibrations of those, as used, THz": {"PBEsol": 5.9}, "log10 of the passages over one such saddle each way, per second, over the number of defects in the lowest form": {"100 °C": {"r²SCAN": 1.6, "PBEsol": 3.0, "RPBE": 2.9, "spread": 1.4}, "300 °C": {"r²SCAN": 5.6, "PBEsol": 6.4, "RPBE": 6.5, "spread": 0.9}, "400 °C": {"r²SCAN": 6.7, "PBEsol": 7.4, "RPBE": 7.5, "spread": 0.8}}}, "log10 of the defect's own diffusion coefficient at 300 °C, in cm²/s": {"r²SCAN": -8.5, "PBEsol": -7.8, "RPBE": -8.0}, "log10 of δD, in cm³/s": {"100 °C": {"PBEsol": -22.1, "spread": 0.0}, "300 °C": {"PBEsol": -17.7, "spread": 0.0}, "400 °C": {"PBEsol": -16.5, "spread": 0.0}}, "limiting saddle, in r²SCAN": {"moving atoms": [{"element": "Si", "off the straight line": 0.18, "neighbours": {"Si": "1 at 2.34, 1 at 2.55, 1 at 3.01", "Ni": "1 at 2.46"}, "Bader charge": 0.28}], "structure": {"elements, in order": "Si18Ni12Si28Ni12", "positions": [[9.5214, -2.1843, 6.8089], [1.9043, 0.4369, 7.4267], [7.6171, -5.2424, 8.0446], [7.6171, -2.6212, 8.6624], [0.0, 0.0, 9.2802], [3.8085, 2.6212, 9.8981], [1.9043, -2.1843, 6.8089], [5.7128, 0.4369, 7.4267], [5.7128, 3.0581, 8.0446], [5.7128, 5.6793, 8.6624], [3.8085, 0.0, 9.2802], [7.6171, 2.6212, 9.8981], [5.7128, -2.1843, 6.8089], [9.5214, 0.4369, 7.4267], [3.8085, -5.2424, 8.0446], [3.8085, -2.6212, 8.6624], [7.6171, 0.0, 9.2802], [5.7128, -5.6793, 9.8981], [7.6171, -3.4949, 6.5], [3.8085, 1.7475, 7.7357], [9.5214, -1.3106, 8.9713], [7.6171, -4.3687, 10.207], [5.7128, 4.8056, 6.5], [7.6171, 1.7475, 7.7357], [1.9043, -1.3106, 8.9713], [5.7128, 3.9318, 10.207], [3.8085, -3.4949, 6.5], [5.7128, -6.553, 7.7357], [5.7128, -1.3106, 8.9713], [3.8085, -4.3687, 10.207], [3.8126, 5.2356, 10.5006], [9.5212, -0.4199, 11.1257], [1.8921, 2.2258, 11.7831], [7.6059, -3.4824, 12.377], [7.628, -0.9094, 12.975], [3.7884, 1.753, 13.6233], [9.5355, -1.3769, 14.8328], [1.9396, 1.248, 15.3591], [7.616, 5.2339, 10.4905], [1.898, -0.4223, 11.12], [5.7081, 2.2301, 11.8177], [5.7163, 4.7934, 12.4034], [5.7223, 7.4092, 12.9851], [7.6113, 1.775, 13.6752], [7.6197, 4.4834, 14.2976], [1.9223, -1.3969, 14.8356], [5.781, 1.1422, 15.3873], [5.7124, -3.0625, 10.4961], [5.7111, -0.4226, 11.1169], [9.5171, 2.2231, 11.8], [3.8073, -3.4949, 12.3951], [3.8068, -0.9111, 12.9501], [5.7117, -6.5103, 13.6801], [5.7064, -3.8445, 14.2837], [5.7163, -1.4396, 14.8729], [9.5316, 1.2252, 15.3595], [4.6431, 3.0093, 16.2212], [3.766, 4.4996, 14.348], [3.8046, 0.8962, 11.4389], [9.5354, -2.1821, 12.5903], [7.6074, -5.1717, 13.9103], [5.7372, 8.2519, 15.0387], [7.6107, 0.8997, 11.4629], [1.8995, -2.1808, 12.5765], [5.6734, 3.1291, 13.9909], [3.825, -0.0725, 14.9898], [5.7081, -7.3997, 11.461], [5.7105, -2.17, 12.5879], [3.7929, -5.1856, 13.9413], [7.6449, -0.0815, 15.0293]]}}}}, "for reference, copper's adatom on (111), calculated alike": {"migration barrier, eV": {"r²SCAN": 0.05, "PBEsol": 0.05, "RPBE": 0.05}, "activation energy, with its formation, eV": {"r²SCAN": 0.94, "PBEsol": 0.99, "RPBE": 0.75}}, "doubts": ["In r²SCAN the Ni vacancy on (331) forms for under 0.15 eV, so in equilibrium this face wouldn't stay as it was cut.", "Some of these results are doubtful; see the notes after them."], "notes_on_the_results": {"doubts": ["In r²SCAN the Si adatom on (331) forms for under 0.15 eV, so in equilibrium this face wouldn't stay as it was cut."]}, "run_times": ["r²SCAN relaxation of the crystal, and its stresses in each functional, in the DFT code (3 atoms): 18 s on 16 vCPUs (AMD EPYC).", "r²SCAN relaxation of the clean face in the DFT code (23 atoms): 40 s on 16 vCPUs (Intel Xeon).", "r²SCAN relaxation, 8 runs (69 to 70 atoms): 9 to 16 s each on one H100.", "r²SCAN single point, with a search for lower electronic states, in the DFT code, 13 runs (69 to 70 atoms): 18 to 33 s each on one H100.", "PBEsol single point, with a search for lower electronic states, in the DFT code (69 atoms): 226 s on 16 vCPUs (Intel Xeon).", "RPBE single point, with a search for lower electronic states, in the DFT code (69 atoms): 261 s on 16 vCPUs (Intel Xeon).", "r²SCAN vibrations in the DFT code (69 atoms): 3,962 s on 16 vCPUs (Intel Xeon).", "search for forms and paths on a learned potential (70 atoms): 1,053 s on 16 vCPUs (AMD EPYC).", "r²SCAN single points on proposed structures in the DFT code, 5 runs (70 atoms): 9 to 17 s each on one H100.", "r²SCAN climbing-image elastic band in the DFT code, 7 runs (70 atoms): 21 to 38 s each on one H100.", "PBEsol single point, with a search for lower electronic states, in the DFT code, 12 runs (70 atoms): 12 to 21 s each on one H100.", "RPBE single point, with a search for lower electronic states, in the DFT code, 12 runs (70 atoms): 13 to 19 s each on one H100.", "r²SCAN vibrations, for some of the atoms, in the DFT code, 11 runs (70 atoms): 85 to 117 s each on one H100.", "search for forms and paths on a learned potential (70 atoms): 459 s on 32 vCPUs (Intel Xeon)."]}